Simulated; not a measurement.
{"formula": "LiPuN2", "space_group": "I4_1/amd", "property": "optical response and colour of a metal", "method": {"name": "r²SCAN", "program": "dft", "known_error": "In our tests on 21 metals, its reflectance near 633 nm missed the measured one by 4 percentage points in the median, but by 19 to 28 in copper, TiN and AuAl₂, and in an earlier test by 38 in VN."}, "notes": ["The spectrum is that of independent particles, without local fields or spin–orbit coupling. The free electrons' damping isn't calculated, but taken as 0.1 eV. The transitions between bands are smeared by 0.1 eV, and their lifetimes, which would smooth peaks and dips, are left out.", "A reflectance is a flat surface's at normal incidence, and the colour is that of its mirror reflection in daylight. They and ε are means over polarisations. The film is free-standing and has that mean ε, and the sunlight is AM1.5G. The sphere is far smaller than the wavelength, and a value for a range is a mean over photon energy. The dip is the lowest clear local minimum from 390 to 750 nm, and its place is only rough.", "These are the figures of the magnetic order that is given, and can change much with that order. The plasma energy and colour can be far off if the moments are false. Correlation, which makes the electrons of a narrow f band heavier, is left out, so the real plasma energies are probably lower. r²SCAN misplaces the f levels of Pu, so the transitions from or to them are unreliable.", "The lowest plasmon is taken as the first energy at which ε₁ rises through zero with an ε₂ under 2, or under 5 if that zero is sharp. The strongest peak of energy loss can lie far higher. Over 8 eV ε₁ often grazes zero, so the plasmon can be many eV wide, and another zero could have counted. Its energy hasn't been tested against measurement.", "The remaining notes are on the crystal's structure and ground state.", "A partly filled 5f shell has several states in r²SCAN, and a calculation can end in one that is up to 0.1 eV per atom above the lowest, with another gap and another ranking of the magnetic orders. In our tests, r²SCAN's volumes for metals with moments on plutonium ran from 6% too small to 10% too large.", "The ground state's moments on plutonium are the spins alone, without the orbital moments that spin–orbit coupling brings. The real moments on plutonium, and their order, may be quite different, and in many such metals they vanish.", "DFT can miss strong correlation in the 5f bands of plutonium, so the real states at the Fermi level may be quite different.", "r²SCAN can give a metal moments that are too large, or that the real one lacks, and can choose the wrong order."], "structure": {"origin_choice": 2, "cell": {"a": 4.309, "c": 11.138}, "sites": [["Li", "4a", 0, 0.75, 0.125], ["Pu", "4b", 0, 0.25, 0.375], ["N", "8e", 0, 0.25, 0.1659]], "relaxed_in": "r²SCAN", "starting_structure": "a calculated one, made by putting other elements into a structure from the Materials Project or the Crystallography Open Database and relaxing it with the learned potential PET-OMat"}, "values": {"unscreened_plasma_energy_of_free_electrons_eV": 1.02, "polarisation_of_plasmon_and_onset": "none, as they are those of the mean ε", "lowest_plasmon_eV": 11.44, "interband_onset_eV": null, "reflectance_percent": {"450 nm": 28, "550 nm": 29, "633 nm": 25, "650 nm": 25}, "permittivity_at_633_nm": {"ε1": 6.6, "ε2": 4.5}, "dip_in_reflectance": {"wavelength_nm": 640, "reflectance_percent": 25}, "interband_ε2": {"0.5 eV": 26, "0.75 eV": 9.2, "1 eV": 11, "1.25 eV": 6.9, "1.5 eV": 5.9, "2 eV": 4.6, "3 eV": 7.0, "5 eV": 8.1}, "colour_CIELAB": {"L*": 60, "a*": -2, "b*": -1, "C*": 2}, "sunlight_absorbed_by_an_opaque_piece_percent": 69, "daylight_through_a_10_nm_film_percent": 55, "width_of_hyperbolic_range_eV": 0.0, "absorption_of_a_small_sphere_in_water_um2_per_um3": {"400 to 700 nm": 9.9, "700 to 1350 nm": 7.0}, "mean_interband_ε2_from_800_to_2500_nm": 10}, "ground_state": {"method": "r²SCAN", "program": "dft", "energy_above_hull_meV_per_atom": 0, "magnetic_order": "ferromagnetic"}, "notes_on_the_results": {"notes": ["The mean ε₁ first rises through zero at 0.10 eV, but with an ε₂ of 64 that is too damped to count as a plasmon. The lowest zero that is sharp, or has little loss, is the plasmon at 11.44 eV.", "Up to 8 eV, the mean ε₂ of the transitions between bands has local peaks of 8.9 at 3.5 eV and 11 at 4.5 eV. It is already over 1 at 0.3 eV, the lowest energy that is looked at, so no onset is given. A clear window, in which it stays under 1 just above the plasmon, is looked for only where the plasmon lies under 5 eV.", "Between 0.5 and 5 eV, a small sphere of it in water absorbs with its most prominent peak at 3.72 eV, where its cross-section for each volume is 25 μm² per μm³ and ε is 3.5 + 8.2i for the polarisation that absorbs most. By 5 eV that cross-section has risen further, to 51. The sphere's plasmon needs ε₁ near −3.5 and a small ε₂.", "From 4.71 eV to 5.44 eV, ε₁ is negative for one polarisation and positive for another, and that is the widest of several such stretches. But to count as hyperbolic it has to be larger in size than ε₂ in both, and no such range is 0.05 eV wide. Within that stretch it comes nearest at 5.16 eV, where ε is −1.3 + 6.9i across c and 2.0 + 6.9i along c.", "The remaining notes are on the crystal's structure and ground state.", "Spin–orbit coupling takes the ground state's density of states at the Fermi level from 0.30 to 0.06 per eV per atom."]}, "run_times": {"this_property": ["r²SCAN single point with independent-particle optics (8 atoms, 864 k-points, 58 empty bands, k·p interpolation between the k-points, spin-polarised): 26 min on 4 vCPUs (Intel Xeon)."]}}